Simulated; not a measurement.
{"formula": "RbLi2AsSe4", "space_group": "I-42m", "property": "effective masses", "method": {"name": "r²SCAN+rVV10 without spin–orbit coupling or phonons, as the bare bands' conductivity masses, averaged over each edge's carriers at 300 K", "program": "The DFT code and BoltzTraP2 26.3.1", "known_error": "In our tests against HSE06 with spin–orbit coupling, r²SCAN's mean masses were 8% off for the electrons of 12 semiconductors and 13% off for the holes of nine, which were mostly too light."}, "notes": ["A carrier's mass is the harmonic mean over directions.", "The distance to the next band is the least at one k-point, among the states within 0.1 eV of the edge.", "Coordinates of k are in the reciprocal axes of the conventional cell.", "The remaining notes are on the crystal's structure and ground state.", "The gap in r²SCAN+rVV10 is typically 20 to 30% too narrow, by our tests."], "values": {"electron_mass_mₑ": 0.55, "electron_masses_by_direction_mₑ": {"in the ab plane": 0.59, "along c": 0.48}, "electron_density_of_states_mass_mₑ": 0.54, "effective_density_of_conduction_states_at_300_K_per_cm3": 1e+19, "conduction_bottom_at": "zone-boundary point k = (0, 0, 1)", "distance_to_the_next_conduction_band_eV": 2.38, "hole_mass_mₑ": 1.9, "hole_masses_by_direction_mₑ": {"in the ab plane": 2.0, "along c": 1.9}, "hole_density_of_states_mass_mₑ": 2.3, "effective_density_of_valence_states_at_300_K_per_cm3": 8.7e+19, "valence_top_at": "zone-boundary point k = (0, 0, 1)", "distance_to_the_next_valence_band_eV": 0.04}, "structure": {"cell": {"a": 6.991, "c": 8.627}, "sites": [["Rb", "2a", 0, 0, 0], ["Li", "4d", 0, 0.5, 0.25], ["As", "2b", 0, 0, 0.5], ["Se", "8i", 0.1923, 0.1923, 0.3449]], "relaxed_in": "r²SCAN+rVV10", "starting_structure": "a calculated one from the Alexandria database"}, "ground_state": {"method": "r²SCAN+rVV10", "program": "dft", "energy_above_hull_meV_per_atom": 9, "magnetic_order": "none"}, "run_times": {"this_property": ["r²SCAN+rVV10 single point with band energies (8 atoms, 75 k-points, bands at 40 k-points): 32 s on 4 vCPUs (Intel Xeon).", "r²SCAN+rVV10 single point with band energies, 4 runs (8 atoms, 75 k-points): from 9 s (bands at 130 k-points) to 27 s (bands at 320 k-points) on 16 vCPUs, summing to 60 s.", "BoltzTraP2, band interpolation and Boltzmann transport (8 atoms, 4 bands, 258 irreducible k-points): 3 s on 4 vCPUs (AMD EPYC).", "Together these used 18 vCPU-minutes."]}}